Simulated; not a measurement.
{"formula": "DyCoSi2", "space_group": "Cmcm", "property": "optical response and colour of a metal", "method": {"name": "r²SCAN", "program": "our DFT code", "known_error": "In our tests on 21 metals, its reflectance near 633 nm missed the measured one by 4 percentage points in the median, but by 19 to 28 in copper, TiN and AuAl₂, and in an earlier test by 38 in VN."}, "notes": ["The spectrum is that of independent particles, without local fields or spin–orbit coupling. The free electrons' damping isn't calculated, but taken as 0.1 eV. The transitions between bands are smeared by 0.1 eV, and their lifetimes, which would smooth peaks and dips, are left out.", "A reflectance is a flat surface's at normal incidence, and the colour is that of its mirror reflection in daylight. They and ε are means over polarisations. The film is free-standing and has that mean ε, and the sunlight is AM1.5G. The sphere is far smaller than the wavelength, and a value for a range is a mean over photon energy. The dip is the lowest clear local minimum from 390 to 750 nm, and its place is only rough.", "The 4f electrons of Dy are held in the core, so every transition from or to them is missing.", "The lowest plasmon is taken as the first energy at which ε₁ rises through zero with an ε₂ under 2, or under 5 if that zero is sharp. The strongest peak of energy loss can lie far higher. Over 8 eV ε₁ often grazes zero, so the plasmon can be many eV wide, and another zero could have counted. Its energy hasn't been tested against measurement.", "The remaining notes are on the crystal's structure and ground state.", "Dy is calculated as trivalent, with its 4f electrons held in the core, so their moment and levels are left out. Its PAW file is pslibrary's, regenerated with an added f projector that was set by agreement with VASP."], "structure": {"cell": {"a": 4.007, "b": 16.175, "c": 3.949}, "sites": [["Dy", "4c", 0, 0.1088, 0.25], ["Co", "4c", 0, 0.3209, 0.25], ["Si", "4c", 0, 0.4569, 0.25], ["Si", "4c", 0, 0.7501, 0.25]], "relaxed_in": "r²SCAN", "starting_structure": "a calculated one from the Materials Project"}, "values": {"unscreened_plasma_energy_of_free_electrons_eV": 4.73, "least_unscreened_plasma_energy_over_polarisations_eV": 2.77, "polarisation_of_plasmon_and_onset": "along c", "lowest_plasmon_eV": 17.48, "interband_onset_eV": null, "reflectance_percent": {"450 nm": 40, "550 nm": 40, "633 nm": 43, "650 nm": 45}, "permittivity_at_633_nm": {"ε1": 1.5, "ε2": 11}, "dip_in_reflectance": {"wavelength_nm": 580, "reflectance_percent": 38}, "interband_ε2": {"0.5 eV": 42, "0.75 eV": 33, "1 eV": 21, "1.25 eV": 16, "1.5 eV": 14, "2 eV": 10, "3 eV": 12, "5 eV": 9.6}, "colour_CIELAB": {"L*": 69, "a*": 1, "b*": 0, "C*": 1}, "sunlight_absorbed_by_an_opaque_piece_percent": 47, "daylight_through_a_10_nm_film_percent": 37, "width_of_hyperbolic_range_eV": 0.0, "absorption_of_a_small_sphere_in_water_um2_per_um3": {"400 to 700 nm": 16, "700 to 1350 nm": 8.0}, "mean_interband_ε2_from_800_to_2500_nm": 24}, "ground_state": {"method": "r²SCAN", "program": "our DFT code", "energy_above_hull_meV_per_atom": 0, "magnetic_order_without_4f_moments": "none"}, "notes_on_the_results": {"notes": ["The free electrons' plasma energy is 4.73 eV (5.1 along a, 2.8 along b and 5.8 along c). The plasmon is given for light polarised along c, where the crystal conducts best. That polarisation's ε₁ first rises through zero at 2.09 eV, but with an ε₂ of 8.2 that is too damped to count as a plasmon. The lowest zero that is sharp, or has little loss, is the plasmon at 17.48 eV.", "Up to 8 eV, the mean ε₂ of the transitions between bands has a local peak of 14 at 3.4 eV. For light polarised along c, the ε₂ of the transitions between bands is already over 1 at 0.3 eV, the lowest energy that is looked at, so no onset is given. A clear window, in which it stays under 1 just above the plasmon, is looked for only where the plasmon lies under 5 eV.", "At 633 nm, by axis, ε is 0.67 + 9.1i along a, 6.2 + 15i along b and −2.5 + 8.8i along c. Depending on the polarisation, it reflects 39% along a, 44% along b and 47% along c, a contrast of 8 points.", "Between 0.5 and 5 eV, a small sphere of it in water absorbs with its most prominent peak at 2.00 eV, where its cross-section for each volume is 18 μm² per μm³ and ε is −1.7 + 8.5i for the polarisation that absorbs most. By 5 eV that cross-section has risen further, to 47. The sphere's plasmon needs ε₁ near −3.5 and a small ε₂.", "From 3.60 eV to 5.02 eV, ε₁ is negative for one polarisation and positive for another, and that is the widest of several such stretches. But to count as hyperbolic it has to be larger in size than ε₂ in both, and no such range is 0.05 eV wide. Within that stretch it comes nearest at 4.64 eV, where ε is 2.6 + 11i along a, −1.5 + 9.8i along b and 0.24 + 11i along c."]}, "run_times": {"this_property": ["Our DFT code, r²SCAN single point with independent-particle optics (8 atoms, 448 k-points, 59 empty bands): 31 min on 4 vCPUs (AMD EPYC)."]}}